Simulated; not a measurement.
{"property": "hyperfine couplings of a paramagnetic defect, as ESR and ENDOR would see them", "host": "diamond", "formula": "C", "defect": "Y on a site of C", "symbol": "Y_C", "charge": 2, "spin_S": "3/2", "method": "Every coupling is calculated by DFT, and not measured, in the plane-wave PAW program VASP 6.6.1 (a patched build), with the tensors as in Szász, Hornos, Marsman and Gali (Phys. Rev. B 88, 075202). Each is under its method's name: the screened hybrid HSE06; DD-PBE0, an unscreened hybrid with a share of 1/ε∞ = 0.173 of exact exchange (with ε∞ from r²SCAN in our DFT code); the meta-GGA r²SCAN; or the GGA PBEsol. With less exact exchange a trapped carrier tends to spread further. The cell has 216 sites, on r²SCAN's lattice from our DFT code, with the Γ point alone, a cutoff of 400 eV and the PAW files C and Y_sv. The starting structure and the spin came from an earlier search over sites, shapes and spins, in r²SCAN and HSE06 in our DFT code. HSE06 relaxed it at that spin, aiming at forces under 0.05 eV/Å. Each method was then made self-consistent at that one structure and spin, from HSE06's orbitals. The contact term includes VASP's perturbative term for the core's polarisation at C, which VASP finds with a GGA's potential in every method. It leaves out the frozen core's polarisation at Y. The calculation is scalar-relativistic, with no spin–orbit coupling, and so has no g shift and no orbital term. It has no vibrations either. Nuclear spins, moments and abundances are from EasySpin's table, after Stone (IAEA INDC(NDS)-0658 and 0650).", "lab_check": "Couplings of a host's own d metal, or of a guest like it, with spin in its d shell are hardly checked, and may be as poor as those of other transition metals. For transition-metal guests' own nuclei, the method missed its check against 28 measured couplings: HSE06's median error in a coupling's size was 39%, with 8 within 30%. DD-PBE0's was 39%, r²SCAN's 51% and PBEsol's 48%. Even the 16 d³ and d⁵ ions of V to Fe, which have little orbital moment, were all too small in size in HSE06, by 30 to 57%. The 5 d⁷ and d⁸ ions of Co, Ni and Cu, whose orbital term is left out, were all too large, by 15 to 216%. For nuclei other than transition-metal guests' own, the method passed its check against 73 measured couplings of 45 centres: HSE06's median error in a coupling's size was 7%, with 65 within 30%. DD-PBE0's was 7%, r²SCAN's 10% and PBEsol's 19%. HSE06's median error in 16 measured quadrupole couplings' sizes was 8%, and 58 of 71 centres had the point group of their source's model. Signs weren't checked, and many of the measured values were read from abstracts or from others' tables. Another 8 measured centres have no finished calculation.", "known_error": "In tests in HSE06 on a few centres, the largest coupling of the atom with the most spin changed by up to 7% in a cell twice as large (5 centres, in SiC, AlN, Si₃N₄ and HfO₂), by up to 3% with a higher cutoff and finer grids (9 centres), and by under 1% when relaxed further (10). In the first two of those tests, weaker couplings changed by up to 11% and 6%. All of those were at the Γ point. For five more centres in smaller cells of InGaZnO₄, In₂O₃ and ZnO, three of them at a mean-value point, the higher cutoff and finer grids changed none by over 4%. In narrower gaps the spin reaches further, and the errors are larger: for Se⁺ in Si, in PBEsol, 512 sites on a mesh changed the nearest Si's coupling by about 20%, and a weaker one by over a factor of two. Each PAW file was tested on a few small radicals or free ions, against all-electron X2C in PySCF in the same functional, with the coupling's operator by our own code. Each isotope below has VASP's error in a for the worst test with s-like spin, and for the worst with pure p or d spin, whose a comes from polarisation alone, where there was such a test. Those errors are percentages of the all-electron HSE06 value, and a positive one lies on the side away from zero. With p or d spin, much of r²SCAN's and PBEsol's difference from HSE06 in a is this error in the core's treatment, so b and the atoms' spins compare the functionals more fairly. The field gradients weren't tested in that way. Quadrupole couplings of B, Zn, Ga, Ge and In may be somewhat off. Searching 47 defects again, with three times the random moves, found a state that was over 0.1 eV lower at 5 of their 154 stable charges (3%), all in oxides.", "definitions": "Couplings are for H = S·A·I, with the state's whole spin S, and include the sign of the isotope's magnetic moment. The isotropic part a is the contact term. The axial part b is half of the dipolar principal value of largest size, so an axial tensor has a + 2b along its axis and a − b across it. At g = 2, 28.0 MHz splits a line by 1 mT. Vzz is the electric field gradient's principal value of largest size, and η is |Vxx − Vyy|/|Vzz|. In the methods other than HSE06, b and Vzz are from the principal values whose axes lie nearest to HSE06's. An atom's spin is the net spin, in electrons, of all the space that is nearer to it than to any other atom, so a vacancy's is shared among its neighbours. The parts by angular momentum are those within its PAW sphere, which misses much of a diffuse orbital and can take in some of a neighbour's. Places are in Å from the defect's middle. They and the axes are in the Cartesian frame of the primitive cell below. A small v is a vacancy.", "notes": ["Another state, with Sz = 1/2, was relaxed too, and in HSE06 lies 0.02 eV below this one, which is too close to tell which is the ground state. That one has opposed spins, and so is a mixture of spin states, whose own energies usually lie further apart.", "Spin lies in the d shell of Y. Except in high-spin d⁵ and octahedral d³, the missing orbital term can change its couplings by up to a factor of three, or even their sign.", "A list of an atom's neighbours stops at twelve, so more can lie within its range of lengths."], "structure_in_HSE06": {"in_words": "One Y lies on a 4-fold site of C, with 12 C at 2.00 to 2.61 Å.", "atoms_as_element_x_y_z_spin": ["Y 0.00 0.00 0.00 0.30", "C -1.03 -1.37 1.03 0.57", "C -1.03 1.03 -1.37 0.57", "C 1.37 1.03 1.03 0.57", "C 1.18 -1.18 -1.18 0.08"]}, "spin_on_all_atoms_by_element": {"HSE06": {"C": 2.7, "Y": 0.3}, "DD-PBE0": {"C": 2.71, "Y": 0.29}, "r²SCAN": {"C": 2.72, "Y": 0.28}, "PBEsol": {"C": 2.71, "Y": 0.28}}, "isotopes": {"⁸⁹Y": {"I": "1/2", "γ/2π_MHz/T": -2.095, "natural_abundance_percent": 100.0, "tests_on_radicals": {"with pure d spin": "none", "with s-like spin": {"all_electron_a_in_HSE06_MHz": -782, "VASP's_error_percent": {"HSE06": 3, "r²SCAN": 4, "PBEsol": 3}}, "VASP's_error_in_b_in_HSE06_percent": 8}}, "¹³C": {"I": "1/2", "γ/2π_MHz/T": 10.708, "natural_abundance_percent": 1.07, "tests_on_radicals": {"with s-like spin": {"all_electron_a_in_HSE06_MHz": 288, "VASP's_error_percent": {"HSE06": 1, "r²SCAN": 9, "PBEsol": 5}}, "with pure p spin": {"all_electron_a_in_HSE06_MHz": 83.2, "VASP's_error_percent": {"HSE06": 5, "r²SCAN": 40, "PBEsol": 19}}, "VASP's_error_in_b_in_HSE06_percent": 3}}}, "about_the_shells": "No symmetry was imposed on the runs. The approximate point group has those of the crystal's operations that keep the nearby atoms within 0.07 Å (0.2 Å in a flexible network, if its bonds match), and the main spins and their couplings within 15%, in HSE06 or on a mesh if one was run. Spins and tensors are averaged over it, since the supercell and its k-point often have less symmetry than the defect. Where they split like nuclei by more than that, the group found is too low. A shell is the nuclei of one element that lie about as far from the defect's middle and whose principal values match within about 5% of the largest, by symmetry or by chance. Its values are their mean, and its place, neighbours and axis are those of one of them. Only the defect's own atoms, those with the most spin and the most strongly coupled are given, and none that lies nearly as close to the defect's image in the next cell. The values are for one frozen structure, whose spin can be gathered on fewer atoms than ESR finds. A real centre that hops or tunnels between like distortions shows their average, and one on another of the host's sites may differ.", "approximate_point_group": "C3v", "shells": [{"nucleus": "⁸⁹Y", "count": 1, "role": "the defect's own", "place_Å": "0.00 0.00 0.00", "from_the_nearest_atom_with_the_most_spin_Å": 2.0, "neighbours": "12 C at 2.00 to 2.61 Å", "spin_on_each_atom": {"HSE06": 0.298, "DD-PBE0": 0.294, "r²SCAN": 0.285, "PBEsol": 0.284}, "spin_in_its_sphere_in_HSE06": {"s": 0.107, "p": 0.173, "d": 0.43, "f": 0.082}, "isotropic_a_MHz": {"HSE06": -188, "DD-PBE0": -193, "r²SCAN": -194, "PBEsol": -196}, "axial_b_MHz": {"HSE06": 4.45, "DD-PBE0": 4.25, "r²SCAN": 4.06, "PBEsol": 3.03}, "principal_values_in_HSE06_MHz": [-193, -193, -179], "axis_of_b_in_HSE06": "0.58 -0.58 -0.58"}, {"nucleus": "¹³C", "count": 3, "role": "the one with the most spin in HSE06", "place_Å": "-1.03 1.03 -1.37", "neighbours": "3 C at 1.48 to 1.51 Å and 1 Y at 2.00 Å", "spin_on_each_atom": {"HSE06": 0.57, "DD-PBE0": 0.545, "r²SCAN": 0.557, "PBEsol": 0.427}, "spin_in_its_sphere_in_HSE06": {"s": 0.029, "p": 0.373}, "isotropic_a_MHz": {"HSE06": 40.0, "DD-PBE0": 36.2, "r²SCAN": 53.0, "PBEsol": 23.7}, "core's_part_of_a_in_HSE06_MHz": -27.2, "axial_b_MHz": {"HSE06": 23.1, "DD-PBE0": 22.3, "r²SCAN": 23.3, "PBEsol": 17.4}, "principal_values_in_HSE06_MHz": [86.2, 17.0, 16.7], "axis_of_b_in_HSE06": "0.57 -0.57 0.59"}, {"nucleus": "¹³C", "count": 6, "place_Å": "-2.58 0.76 -2.87", "from_the_nearest_atom_with_the_most_spin_Å": 2.17, "neighbours": "4 C at 1.52 to 1.55 Å", "spin_on_each_atom": {"HSE06": 0.045, "DD-PBE0": 0.045, "r²SCAN": 0.044, "PBEsol": 0.04}, "spin_in_its_sphere_in_HSE06": {"s": 0.006, "p": 0.026}, "isotropic_a_MHz": {"HSE06": 11.9, "DD-PBE0": 11.2, "r²SCAN": 12.4, "PBEsol": 8.61}, "core's_part_of_a_in_HSE06_MHz": -1.65, "axial_b_MHz": {"HSE06": 2.0, "DD-PBE0": 1.97, "r²SCAN": 1.97, "PBEsol": 1.69}, "principal_values_in_HSE06_MHz": [15.9, 10.0, 9.82], "axis_of_b_in_HSE06": "0.65 -0.39 0.65"}, {"nucleus": "¹³C", "count": 3, "place_Å": "-2.57 2.57 -1.06", "from_the_nearest_atom_with_the_most_spin_Å": 2.21, "neighbours": "4 C at 1.52 to 1.55 Å", "spin_on_each_atom": {"HSE06": 0.035, "DD-PBE0": 0.035, "r²SCAN": 0.034, "PBEsol": 0.034}, "spin_in_its_sphere_in_HSE06": {"s": 0.004, "p": 0.02}, "isotropic_a_MHz": {"HSE06": 8.8, "DD-PBE0": 8.52, "r²SCAN": 9.51, "PBEsol": 7.51}, "core's_part_of_a_in_HSE06_MHz": -1.24, "axial_b_MHz": {"HSE06": 1.61, "DD-PBE0": 1.62, "r²SCAN": 1.62, "PBEsol": 1.48}, "principal_values_in_HSE06_MHz": [12.0, 7.28, 7.1], "axis_of_b_in_HSE06": "-0.66 0.66 -0.37"}, {"nucleus": "¹³C", "count": 1, "place_Å": "1.18 -1.18 -1.18", "from_the_nearest_atom_with_the_most_spin_Å": 3.13, "neighbours": "3 C at 1.50 Å and 1 Y at 2.05 Å", "spin_on_each_atom": {"HSE06": 0.081, "DD-PBE0": 0.106, "r²SCAN": 0.102, "PBEsol": 0.215}, "spin_in_its_sphere_in_HSE06": {"s": 0.003, "p": 0.05}, "isotropic_a_MHz": {"HSE06": 2.5, "DD-PBE0": 2.94, "r²SCAN": 4.33, "PBEsol": 5.3}, "core's_part_of_a_in_HSE06_MHz": -3.68, "axial_b_MHz": {"HSE06": 3.39, "DD-PBE0": 4.34, "r²SCAN": 4.31, "PBEsol": 8.38}, "principal_values_in_HSE06_MHz": [9.28, -0.89, -0.89], "axis_of_b_in_HSE06": "-0.58 0.58 0.58"}, {"nucleus": "¹³C", "count": 6, "place_Å": "0.15 -3.73 3.44", "from_the_nearest_atom_with_the_most_spin_Å": 3.57, "neighbours": "4 C at 1.52 to 1.54 Å", "spin_on_each_atom": {"HSE06": 0.018, "DD-PBE0": 0.018, "r²SCAN": 0.018, "PBEsol": 0.017}, "spin_in_its_sphere_in_HSE06": {"s": 0.002, "p": 0.011}, "isotropic_a_MHz": {"HSE06": 4.87, "DD-PBE0": 4.71, "r²SCAN": 5.25, "PBEsol": 3.95}, "core's_part_of_a_in_HSE06_MHz": -0.67, "axial_b_MHz": {"HSE06": 0.85, "DD-PBE0": 0.85, "r²SCAN": 0.89, "PBEsol": 0.82}, "principal_values_in_HSE06_MHz": [6.57, 4.09, 3.96], "axis_of_b_in_HSE06": "-0.40 0.66 -0.64"}, {"nucleus": "¹³C", "count": 3, "place_Å": "0.15 3.43 3.43", "from_the_nearest_atom_with_the_most_spin_Å": 3.62, "neighbours": "4 C at 1.52 to 1.54 Å", "spin_on_each_atom": {"HSE06": 0.015, "DD-PBE0": 0.015, "r²SCAN": 0.016, "PBEsol": 0.013}, "spin_in_its_sphere_in_HSE06": {"s": 0.002, "p": 0.01}, "isotropic_a_MHz": {"HSE06": 4.13, "DD-PBE0": 4.03, "r²SCAN": 4.51, "PBEsol": 3.58}, "core's_part_of_a_in_HSE06_MHz": -0.6, "axial_b_MHz": {"HSE06": 0.76, "DD-PBE0": 0.75, "r²SCAN": 0.79, "PBEsol": 0.61}, "principal_values_in_HSE06_MHz": [5.64, 3.45, 3.3], "axis_of_b_in_HSE06": "-0.41 0.65 0.65"}, {"nucleus": "¹³C", "count": 3, "place_Å": "-1.69 1.69 -0.18", "from_the_nearest_atom_with_the_most_spin_Å": 1.51, "neighbours": "4 C at 1.51 to 1.57 Å and 1 Y at 2.39 Å", "spin_on_each_atom": {"HSE06": 0.008, "DD-PBE0": 0.01, "r²SCAN": 0.006, "PBEsol": 0.016}, "spin_in_its_sphere_in_HSE06": {"s": -0.002, "p": -0.004}, "isotropic_a_MHz": {"HSE06": -4.51, "DD-PBE0": -4.09, "r²SCAN": -3.7, "PBEsol": -3.12}, "core's_part_of_a_in_HSE06_MHz": 0.12, "axial_b_MHz": {"HSE06": 0.86, "DD-PBE0": 0.87, "r²SCAN": 0.88, "PBEsol": 0.8}, "principal_values_in_HSE06_MHz": [-5.42, -5.32, -2.79], "axis_of_b_in_HSE06": "0.70 -0.70 0.14"}], "zero_field_splitting": {"about": "It's for H = D(Sz² − S(S+1)/3) + E(Sx² − Sy²), and has only the electrons' magnetic dipole interaction, in one spin-polarised determinant. That leaves out spin–orbit coupling, which matters beside heavier atoms, or where two spins share one atom or a diatomic. It isn't corrected for spin contamination, which can change it by tens of per cent. A D or an E under about 150 MHz can be wholly the supercell's, and where E is near D/3, D's sign means little. Unless symmetry makes it zero, a small E beside a large D is rough, and is given only as a bound. It missed its check against 8 measured centres in diamond, SiC and h-BN: HSE06's median error in D's size was 42%, with 6 too large, and PBEsol's was 23%.", "D_MHz": {"HSE06": 1930, "DD-PBE0": 1786, "r²SCAN": 1835, "PBEsol": 1125}, "size_of_E_MHz": {"HSE06": 0, "DD-PBE0": 0, "r²SCAN": 0, "PBEsol": 0}, "axis_in_HSE06": "-0.58 0.58 0.58"}, "agreement_between_methods": {"about": "Each is against HSE06. The overlap is 1 − Σ|s − s′|/Σ(|s| + |s′|) over all atoms, and is 1 where their spins are the same. The counts and the mean are over the shells above that have a principal value of 5 MHz or more in HSE06, and the mean is of the changes' sizes, in the principal value whose axis lies nearest to that of HSE06's largest.", "DD-PBE0": {"overlap_of_the_atoms'_spins": 0.97, "shells_with_the_same_sign_of_a": "8 of 8", "same_strongest_shell": true, "mean_change_in_the_largest_principal_value_percent": 7}, "r²SCAN": {"overlap_of_the_atoms'_spins": 0.97, "shells_with_the_same_sign_of_a": "8 of 8", "same_strongest_shell": true, "mean_change_in_the_largest_principal_value_percent": 12}, "PBEsol": {"overlap_of_the_atoms'_spins": 0.84, "shells_with_the_same_sign_of_a": "8 of 8", "same_strongest_shell": true, "mean_change_in_the_largest_principal_value_percent": 33}}, "host_crystal": {"space_group": "Fd-3m", "primitive_cell_Å": ["0.0000 1.7799 -1.7799", "-1.7799 -1.7799 0.0000", "0.0000 1.7799 1.7799"], "supercell_matrix": [[-3, 0, 3], [-3, 0, -3], [-3, -6, -3]], "nearest_image_Å": 10.7}, "run_times": ["a rough start in PBEsol or PBEsol+U, an HSE06 relaxation, and the couplings in HSE06 and then in the three other methods, in VASP (216 atoms): 3,556 s on 16 vCPUs (AMD EPYC).", "a rough start in PBEsol or PBEsol+U and an HSE06 relaxation of the other state, in VASP (216 atoms): 1,444 s on 16 vCPUs (Intel Xeon)."]}